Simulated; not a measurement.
{"series": "The ions of ReOₙCl3, in the gas", "what_changes": "the number of O ligands, n", "about": "These values are gathered from the members' own records, and the series may have further members that aren't given here. A pair of members is compared in the methods that have both. The methods disagree on it if two put it in opposite orders, each by more than any stated margin, and it's otherwise too close to tell if one is within that margin. Signs are counted likewise. A percentage is null where the mean size is within the margin. Agreement between methods doesn't show that they're right.", "quantities": [{"quantity": "the vertical ionisation energy, in eV", "methods_and_checks": ["Single points in PySCF, in a triple-zeta basis with diffuse functions (quadruple zeta for CCSD(T)), on ωB97X-D3(BJ) structures, with a shared spin–orbit shift and, unless the value is vertical, zero-point energy. A member may never have been made. The check that follows covers only the members that are marked as within it. On 24 measured vertical ionisation energies of transition metals' compounds (d⁰ and d¹⁰ halides and oxides, metallocenes and two carbonyls), ωB97M-V is off by a mean of 0.22 eV (2.3%), which passes the limit of 5% that was set beforehand, as do its trends."], "members": [{"member": "ReCl3", "ωB97M-V": 8.99, "PBE0-D3(BJ)": 8.85, "r²SCAN-D4": 8.66, "B2GP-PLYP-D3(BJ)": 8.75, "CCSD(T)": 8.87}, {"member": "ReOCl3", "ωB97M-V": 9.25, "PBE0-D3(BJ)": 9.04, "r²SCAN-D4": 8.75, "B2GP-PLYP-D3(BJ)": 8.76, "CCSD(T)": 8.97}, {"member": "ReO2Cl3", "note": "In the reference determinant of B2GP-PLYP-D3(BJ), ReO2Cl3⁺ at the neutral's structure is a mixture of spins (⟨S²⟩ is 1.05, against 0.75 for a pure doublet), which makes B2GP-PLYP-D3(BJ) less sure.", "ωB97M-V": 11.08, "PBE0-D3(BJ)": 10.79, "r²SCAN-D4": 10.58, "B2GP-PLYP-D3(BJ)": 11.31, "CCSD(T)": 10.96}], "agreement": {"margin": 0.05, "all methods": {"on_each_member's_sign": {"agree": 3, "disagree": 0}, "on_each_pair's_order": {"agree": 2, "disagree": 0, "too_close_to_tell": 1}}, "PBE0-D3(BJ) against ωB97M-V": {"on_each_member's_sign": {"agree": 3, "disagree": 0}, "on_each_pair's_order": {"agree": 3, "disagree": 0}, "mean_difference": -0.213, "mean_absolute_difference_as_percent_of_the_mean_size": 2.2, "mean_absolute_difference_in_changes_between_members_as_percent_of_their_mean_size": 7.2}, "r²SCAN-D4 against ωB97M-V": {"on_each_member's_sign": {"agree": 3, "disagree": 0}, "on_each_pair's_order": {"agree": 3, "disagree": 0}, "mean_difference": -0.443, "mean_absolute_difference_as_percent_of_the_mean_size": 4.5, "mean_absolute_difference_in_changes_between_members_as_percent_of_their_mean_size": 8.1}, "B2GP-PLYP-D3(BJ) against ωB97M-V": {"on_each_member's_sign": {"agree": 3, "disagree": 0}, "on_each_pair's_order": {"agree": 2, "disagree": 0, "too_close_to_tell": 1}, "mean_difference": -0.167, "mean_absolute_difference_as_percent_of_the_mean_size": 3.3, "mean_absolute_difference_in_changes_between_members_as_percent_of_their_mean_size": 34.4}, "CCSD(T) against ωB97M-V": {"on_each_member's_sign": {"agree": 3, "disagree": 0}, "on_each_pair's_order": {"agree": 3, "disagree": 0}, "mean_difference": -0.173, "mean_absolute_difference_as_percent_of_the_mean_size": 1.8, "mean_absolute_difference_in_changes_between_members_as_percent_of_their_mean_size": 7.7}}}, {"quantity": "the adiabatic ionisation energy, in eV", "methods_and_checks": ["Single points in PySCF, in a triple-zeta basis with diffuse functions (quadruple zeta for CCSD(T)), on ωB97X-D3(BJ) structures, with a shared spin–orbit shift and, unless the value is vertical, zero-point energy. A member may never have been made. Each ion has the lowest form that any start reached. Other isomers weren't searched for, and may lie lower. The check that follows covers only the members that are marked as within it. On 23 measured adiabatic ionisation energies of transition metals' compounds (small oxides, carbonyls, Cp compounds and three monofluorides), ωB97M-V is off by a mean of 0.22 eV (2.9%), which passes the limit of 5% that was set beforehand, as do its trends."], "members": [{"member": "ReCl3", "ωB97M-V": 8.33, "PBE0-D3(BJ)": 8.19, "r²SCAN-D4": 8.04, "B2GP-PLYP-D3(BJ)": 8.13, "CCSD(T)": 8.3}, {"member": "ReOCl3", "ωB97M-V": 9.02, "PBE0-D3(BJ)": 8.82, "r²SCAN-D4": 8.6, "B2GP-PLYP-D3(BJ)": 8.65, "CCSD(T)": 8.85}, {"member": "ReO2Cl3", "ωB97M-V": 10.44, "PBE0-D3(BJ)": 10.28, "r²SCAN-D4": 10.23, "B2GP-PLYP-D3(BJ)": 10.33, "CCSD(T)": 10.45}], "agreement": {"margin": 0.05, "all methods": {"on_each_member's_sign": {"agree": 3, "disagree": 0}, "on_each_pair's_order": {"agree": 3, "disagree": 0}}, "PBE0-D3(BJ) against ωB97M-V": {"on_each_member's_sign": {"agree": 3, "disagree": 0}, "on_each_pair's_order": {"agree": 3, "disagree": 0}, "mean_difference": -0.167, "mean_absolute_difference_as_percent_of_the_mean_size": 1.8, "mean_absolute_difference_in_changes_between_members_as_percent_of_their_mean_size": 2.8}, "r²SCAN-D4 against ωB97M-V": {"on_each_member's_sign": {"agree": 3, "disagree": 0}, "on_each_pair's_order": {"agree": 3, "disagree": 0}, "mean_difference": -0.307, "mean_absolute_difference_as_percent_of_the_mean_size": 3.3, "mean_absolute_difference_in_changes_between_members_as_percent_of_their_mean_size": 10.0}, "B2GP-PLYP-D3(BJ) against ωB97M-V": {"on_each_member's_sign": {"agree": 3, "disagree": 0}, "on_each_pair's_order": {"agree": 3, "disagree": 0}, "mean_difference": -0.227, "mean_absolute_difference_as_percent_of_the_mean_size": 2.4, "mean_absolute_difference_in_changes_between_members_as_percent_of_their_mean_size": 12.3}, "CCSD(T) against ωB97M-V": {"on_each_member's_sign": {"agree": 3, "disagree": 0}, "on_each_pair's_order": {"agree": 3, "disagree": 0}, "mean_difference": -0.0633, "mean_absolute_difference_as_percent_of_the_mean_size": 0.8, "mean_absolute_difference_in_changes_between_members_as_percent_of_their_mean_size": 8.5}}}, {"quantity": "the adiabatic electron affinity, in eV", "methods_and_checks": ["Single points in PySCF, in a triple-zeta basis with diffuse functions (quadruple zeta for CCSD(T)), on ωB97X-D3(BJ) structures, with a shared spin–orbit shift and, unless the value is vertical, zero-point energy. A member may never have been made. Each ion has the lowest form that any start reached. Other isomers weren't searched for, and may lie lower. The check that follows covers only the members that are marked as within it. On 36 measured adiabatic electron affinities of transition metals' compounds (mostly oxides and carbonyls, with only two halides), ωB97M-V is off by a mean of 0.20 eV (9.8%), which passes the limit of 12% that was set beforehand, as do its trends."], "members": [{"member": "ReCl3", "note": "With the spin–orbit shift, which the relaxation lacks, the relaxed ReCl3⁻ is 0.07 eV higher than at the neutral's structure, so it may not be the lowest form. The quartet of ReCl3⁻ lies too close to its sextet to be sure of its spin.", "ωB97M-V": 2.51, "PBE0-D3(BJ)": 2.36, "r²SCAN-D4": 2.27, "B2GP-PLYP-D3(BJ)": 2.38, "CCSD(T)": 2.54}, {"member": "ReOCl3", "ωB97M-V": 2.8, "PBE0-D3(BJ)": 2.53, "r²SCAN-D4": 2.36, "B2GP-PLYP-D3(BJ)": 2.55, "CCSD(T)": 2.69}, {"member": "ReO2Cl3", "ωB97M-V": 4.03, "PBE0-D3(BJ)": 3.81, "r²SCAN-D4": 3.64, "B2GP-PLYP-D3(BJ)": 3.67, "CCSD(T)": 3.84}], "agreement": {"margin": 0.05, "all methods": {"on_each_member's_sign": {"agree": 3, "disagree": 0}, "on_each_pair's_order": {"agree": 3, "disagree": 0}}, "PBE0-D3(BJ) against ωB97M-V": {"on_each_member's_sign": {"agree": 3, "disagree": 0}, "on_each_pair's_order": {"agree": 3, "disagree": 0}, "mean_difference": -0.213, "mean_absolute_difference_as_percent_of_the_mean_size": 6.9, "mean_absolute_difference_in_changes_between_members_as_percent_of_their_mean_size": 7.9}, "r²SCAN-D4 against ωB97M-V": {"on_each_member's_sign": {"agree": 3, "disagree": 0}, "on_each_pair's_order": {"agree": 3, "disagree": 0}, "mean_difference": -0.357, "mean_absolute_difference_as_percent_of_the_mean_size": 11.5, "mean_absolute_difference_in_changes_between_members_as_percent_of_their_mean_size": 13.2}, "B2GP-PLYP-D3(BJ) against ωB97M-V": {"on_each_member's_sign": {"agree": 3, "disagree": 0}, "on_each_pair's_order": {"agree": 3, "disagree": 0}, "mean_difference": -0.247, "mean_absolute_difference_as_percent_of_the_mean_size": 7.9, "mean_absolute_difference_in_changes_between_members_as_percent_of_their_mean_size": 15.1}, "CCSD(T) against ωB97M-V": {"on_each_member's_sign": {"agree": 3, "disagree": 0}, "on_each_pair's_order": {"agree": 3, "disagree": 0}, "mean_difference": -0.09, "mean_absolute_difference_as_percent_of_the_mean_size": 3.5, "mean_absolute_difference_in_changes_between_members_as_percent_of_their_mean_size": 14.5}}}, {"quantity": "the peak of the total cross section for ionisation by electrons, in Å²", "methods_and_checks": ["The binary-encounter-Bethe (BEB) model, on PySCF's Hartree–Fock orbitals with its threshold moved to DFT's ionisation energy, or on G₀W₀'s levels from ωB97X-D3(BJ). Both have core potentials beyond Ne. On 1 measured peak cross section of a transition metal's compound, BEB on Hartree–Fock's levels is off by 0.30 Å² (2.0%), but that is too few to judge."], "members": [{"member": "ReCl3", "BEB on Hartree–Fock's levels": 13.4, "BEB on G₀W₀'s levels": 15.8}, {"member": "ReOCl3", "BEB on Hartree–Fock's levels": 13.9, "BEB on G₀W₀'s levels": 16.2}, {"member": "ReO2Cl3", "BEB on Hartree–Fock's levels": 14.4, "BEB on G₀W₀'s levels": 17.0}], "agreement": {"BEB on G₀W₀'s levels against BEB on Hartree–Fock's levels": {"on_each_member's_sign": {"agree": 3, "disagree": 0}, "on_each_pair's_order": {"agree": 3, "disagree": 0}, "mean_difference": 2.43, "mean_absolute_difference_as_percent_of_the_mean_size": 17.5, "mean_absolute_difference_in_changes_between_members_as_percent_of_their_mean_size": 30.0}}}, {"quantity": "the mean static electronic polarisability, in Å³", "methods_and_checks": ["ωB97M-V without its VV10 term, in PySCF, with all electrons in x2c-TZVPPall and diffuse functions. The polarisability is the electronic part alone, from the dipole in small static fields. The check that follows covers only the members that are marked as within it. On 16 measured polarisabilities (of hydrides, halides, three metallocenes and OsO4), ωB97M-V is off by a mean of 0.31 Å³ (3.6%), which passes the limit of 6% that was set beforehand, as do its trends."], "members": [{"member": "ReCl3", "ωB97M-V": 12.4}, {"member": "ReOCl3", "ωB97M-V": 12.7}, {"member": "ReO2Cl3", "ωB97M-V": 13.7}]}]}